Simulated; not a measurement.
{"formula": "Sr3GaP3", "space_group": "Cmce", "property": "electric field gradients and quadrupole couplings", "method": {"name": "r²SCAN+rVV10", "program": "dft", "known_error": "In our tests on 74 crystals, 83 quadrupole couplings of various elements lay typically 10% from the measured ones, and within 25% four times in five, though small ones can be far off."}, "notes": ["The gradients are for atoms at rest. Vzz is the tensor's principal value of largest size. A coupling is the size of eQVzz/h, for the isotope's tabulated quadrupole moment Q (Stone, IAEA, INDC(NDS)-0833, 2021). A site's number counts its element's sites in the structure's order."], "caution": "Some of these results are doubtful; see the notes after them.", "values": {"sites": {"Sr1": {"Vzz_1e21_V_per_m2": 3.56, "asymmetry": 0.69, "isotope": "87Sr", "quadrupole_coupling_size_MHz": 26.2, "highest_NQR_line_MHz": 4.2}, "Sr2": {"Vzz_1e21_V_per_m2": 2.82, "asymmetry": 0.89, "isotope": "87Sr", "quadrupole_coupling_size_MHz": 20.8, "highest_NQR_line_MHz": 3.23}, "Ga": {"Vzz_1e21_V_per_m2": 2.35, "asymmetry": 0.98, "isotope": "69Ga", "quadrupole_coupling_size_MHz": 9.71, "highest_NQR_line_MHz": 5.58}, "P1": {"Vzz_1e21_V_per_m2": -5.53, "asymmetry": 0.64}, "P2": {"Vzz_1e21_V_per_m2": 6.01, "asymmetry": 0.3}}}, "structure": {"cell": {"a": 18.733, "b": 6.382, "c": 12.385}, "sites": [["Sr", "8f", 0, 0.1781, 0.1492], ["Sr", "16g", 0.1764, 0.1901, 0.8692], ["Ga", "8d", 0.4138, 0, 0], ["P", "8f", 0, 0.2042, 0.3983], ["P", "16g", 0.1588, 0.2044, 0.6199]], "relaxed_in": "r²SCAN+rVV10", "starting_structure": "a measured one from the Crystallography Open Database"}, "ground_state": {"method": "r²SCAN+rVV10", "program": "dft", "energy_above_hull_meV_per_atom": 0, "magnetic_order": "none"}, "notes_on_the_results": {"notes": ["By Löwdin's projections, Ga's p orbital along the axis of Vzz holds 0.66 electrons, and the two across it 0.66 each on average. These counts move charge from anions to cations, so they compare only between sites with like neighbours, and to about 0.03 electron. In our tests an imbalance of under 0.2 electron followed the gradient poorly.", "Where the asymmetry is near 1, Vzz's sign and axis say little.", "The remaining notes are on the crystal's structure and ground state.", "Learned potentials relaxed some other structures of this formula and put them higher, and DFT didn't calculate them, so one may still be lower.", "At its size, the gap in r²SCAN+rVV10 is typically 20 to 40% too narrow, by our tests, and can be under half the real one."]}, "run_times": {"this_property": ["r²SCAN+rVV10 single point with electric field gradients (28 atoms, 48 k-points): 17 s on 16 vCPUs (AMD EPYC).", "r²SCAN+rVV10 single point (28 atoms, 48 k-points): 25 s on 16 vCPUs (AMD EPYC).", "Together these used 11 vCPU-minutes."]}}